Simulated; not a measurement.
{"formula": "Th(SeO3)2", "space_group": "Pna2_1", "property": "electric field gradients and quadrupole couplings", "method": {"name": "r²SCAN", "program": "dft", "known_error": "In our tests on 74 crystals, 83 quadrupole couplings of various elements lay typically 10% from the measured ones, and within 25% four times in five, though small ones can be far off."}, "notes": ["The gradients are for atoms at rest. Vzz is the tensor's principal value of largest size. A coupling is the size of eQVzz/h, for the isotope's tabulated quadrupole moment Q (Stone, IAEA, INDC(NDS)-0833, 2021). A site's number counts its element's sites in the structure's order.", "Spin–orbit coupling is left out, which can move the gradients at and beside Th. In our tests it moved some heavy elements' by next to nothing, and Bi's in Bi₂Se₃ by over half.", "We haven't compared a gradient at Th with measurement, so the known error doesn't cover it.", "The remaining notes are on the crystal's structure and ground state.", "The gap in r²SCAN is typically 20 to 30% too narrow, by our tests."], "caution": "The crystal's structure or ground state is in some doubt; see the notes after the results.", "values": {"sites": {"Th": {"Vzz_1e21_V_per_m2": -21.9, "asymmetry": 0.63, "isotope": "229Th", "quadrupole_coupling_size_MHz": 1644, "highest_NQR_line_MHz": 462}, "Se1": {"Vzz_1e21_V_per_m2": -36.3, "asymmetry": 0.04}, "Se2": {"Vzz_1e21_V_per_m2": -35.5, "asymmetry": 0.15}, "O1": {"Vzz_1e21_V_per_m2": 13.4, "asymmetry": 0.25, "Vzz_axis": "towards a neighbouring Se", "isotope": "17O", "quadrupole_coupling_size_MHz": 8.27, "highest_NQR_line_MHz": 2.45}, "O2": {"Vzz_1e21_V_per_m2": 13.3, "asymmetry": 0.13, "Vzz_axis": "towards a neighbouring Se", "isotope": "17O", "quadrupole_coupling_size_MHz": 8.24, "highest_NQR_line_MHz": 2.46}, "O3": {"Vzz_1e21_V_per_m2": 13.2, "asymmetry": 0.11, "Vzz_axis": "towards a neighbouring Se", "isotope": "17O", "quadrupole_coupling_size_MHz": 8.2, "highest_NQR_line_MHz": 2.45}, "O4": {"Vzz_1e21_V_per_m2": 13.2, "asymmetry": 0.06, "Vzz_axis": "towards a neighbouring Se", "isotope": "17O", "quadrupole_coupling_size_MHz": 8.19, "highest_NQR_line_MHz": 2.46}, "O5": {"Vzz_1e21_V_per_m2": 13.0, "asymmetry": 0.24, "Vzz_axis": "towards a neighbouring Se", "isotope": "17O", "quadrupole_coupling_size_MHz": 8.06, "highest_NQR_line_MHz": 2.39}, "O6": {"Vzz_1e21_V_per_m2": 13.8, "asymmetry": 0.12, "Vzz_axis": "towards a neighbouring Se", "isotope": "17O", "quadrupole_coupling_size_MHz": 8.56, "highest_NQR_line_MHz": 2.56}}}, "structure": {"cell": {"a": 7.252, "b": 11.179, "c": 6.691}, "sites": [["Th", "4a", 0.1507, 0.1464, 0], ["Se", "4a", 0.0474, 0.8162, 0.0111], ["Se", "4a", 0.1481, 0.4583, 0.0512], ["O", "4a", 0.027, 0.6407, 0.6], ["O", "4a", 0.0706, 0.9556, 0.114], ["O", "4a", 0.0729, 0.2484, 0.7023], ["O", "4a", 0.1252, 0.1581, 0.3448], ["O", "4a", 0.1865, 0.8466, 0.5278], ["O", "4a", 0.1932, 0.512, 0.2806]], "relaxed_in": "r²SCAN", "starting_structure": "a calculated one from the Materials Project"}, "ground_state": {"method": "r²SCAN", "program": "dft", "energy_above_hull_meV_per_atom": 5, "magnetic_order": "none"}, "notes_on_the_results": {"notes": ["By Löwdin's projections, O1's p orbital along the axis of Vzz holds 1.40 electrons, and the two across it 1.77 each on average; O2's p orbital along the axis of Vzz holds 1.39 electrons, and the two across it 1.77 each on average; O6's p orbital along the axis of Vzz holds 1.39 electrons, and the two across it 1.78 each on average. These counts move charge from anions to cations, so they compare only between sites with like neighbours, and to about 0.03 electron. In our tests such counts followed large changes of a gradient, but not always those of about 10%.", "The remaining notes are on the crystal's structure and ground state.", "The crystal lies 5 meV per atom above another structure of this formula, one from the Materials Project in space group P2_1/c."]}, "run_times": {"this_property": ["r²SCAN single point with electric field gradients (36 atoms, 90 k-points): 40 s on 16 vCPUs (Intel Xeon).", "r²SCAN single point (36 atoms, 90 k-points): 67 s on 16 vCPUs (Intel Xeon).", "Together these used 29 vCPU-minutes."]}}